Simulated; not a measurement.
{"formula": "FeIr2", "space_group": "Cmcm", "property": "phonon spectrum", "method": {"name": "harmonic phonons by finite displacements in r²SCAN", "program": "The DFT code for the forces and phonopy 4.13 for the interpolation, with our own scripts for the force constants and sums", "known_error": "In our tests on crystals that r²SCAN makes magnetic metals, the highest optical frequency at Γ, without any longitudinal shift, was typically 4% from the measured one and at worst 19% (12 crystals), but it gave a stable ferromagnet (hcp Co) a large imaginary mode in two programs."}, "notes": ["The force constants are from frozen waves at 14 distinct wavevectors, on a superlattice that is at least 10 Å across.", "Its magnetic state has less symmetry than its space group, as has any distortion that comes with it, which can split modes, and where it makes two kinds of one named point, the softer is listed.", "The electrons are smeared by 0.15 eV, which weakens any anomaly that comes from the Fermi surface.", "The sums over the modes are given whether or not the crystal survives to each temperature, and leave out anharmonicity, thermal expansion, the electrons' part and the spins' part.", "The k-points can move a metal's low modes far: in our tests a denser mesh raised one by half in one metal, and made a large imaginary one real in another.", "An instability that the Fermi surface causes between the calculated wavevectors could be missed, as could a weak one to a uniform strain.", "The Debye temperature is that of a Debye spectrum with the same mean frequency, and can lie far from the usual one, which rests on the sound waves.", "The dispersion's lines are in the reciprocal axes of the conventional cell, and run from Γ up to the wave that doubles the primitive cell. A point with * is interpolated, which is least sure for the lowest branches, and can make a real mode imaginary. The moments make some equivalent directions unlike. Each line is only one of those, and its indices don't say which.", "Wavevectors q are in the reciprocal axes of the conventional cell. After ≡ comes the shortest equivalent one.", "The values leave out spin–orbit coupling.", "The remaining notes are on the crystal's structure and ground state.", "r²SCAN puts the magnetic metals Cr, Fe and Co too low in energy beside many of their compounds, so one that has been made can seem unstable, most of all where that element is among its competing phases.", "r²SCAN can give a metal moments that are too large, or that the real one lacks, and can choose the wrong order."], "caution": "The crystal's structure or ground state is in some doubt; see the notes after the results.", "structure": {"cell": {"a": 3.709, "b": 11.455, "c": 3.842}, "sites": [["Fe", "4c", 0, 0.0854, 0.25], ["Ir", "4c", 0, 0.4184, 0.25], ["Ir", "4c", 0, 0.7492, 0.25]], "relaxed_in": "r²SCAN", "starting_structure": "a calculated one from the Alexandria database"}, "values": {"has_imaginary_modes": false, "highest_frequency_cm-1": 245, "optical_frequencies_at_gamma_cm-1": [103, 105, 118, 123, 139, 156, 167, 168, 170, 180, 198, 208, 209, 223, 239], "frequencies_at_zone_boundary_cm-1": {"q = (1, 0, 0) ≡ (0, 1, 0)": [66, 75, 92, 99, 109, 114, 117, 138, 139, 156, 164, 176, 181, 196, 206, 214, 215, 227], "q = (1/2, 1/2, 0)": [78, 92, 99, 125, 130, 136, 144, 145, 154, 160, 168, 173, 186, 201, 219, 222, 228, 244], "q = (1/2, 1/2, 1/2)": [87, 90, 97, 98, 107, 112, 135, 135, 139, 141, 170, 178, 197, 201, 224, 229, 231, 232], "q = (1, 0, 1/2) ≡ (0, 1, 1/2)": [92, 93, 102, 105, 136, 145, 147, 147, 150, 157, 173, 176, 181, 194, 212, 219, 239, 242], "q = (0, 0, 1/2)": [96, 97, 100, 101, 123, 125, 137, 144, 156, 160, 169, 177, 196, 206, 211, 217, 234, 236]}, "dispersion_cm-1": {"(ζ, 0, 0)": {"ζ = 0": [0, 0, 0, 103, 105, 118, 123, 139, 157, 167, 168, 170, 180, 198, 208, 209, 223, 239], "ζ = 1/4*": [57, 61, 92, 109, 119, 126, 138, 144, 161, 166, 168, 171, 180, 195, 219, 220, 224, 234], "ζ = 1/2": [84, 87, 99, 121, 134, 141, 142, 144, 156, 158, 160, 182, 185, 199, 218, 224, 225, 245], "ζ = 3/4*": [67, 83, 99, 99, 112, 125, 136, 142, 143, 158, 159, 183, 183, 197, 213, 215, 221, 233], "ζ = 1": [66, 75, 92, 99, 109, 114, 117, 138, 139, 156, 164, 176, 181, 196, 206, 214, 215, 227]}, "(0, ζ, 0)": {"ζ = 0": [0, 0, 0, 103, 105, 118, 123, 139, 157, 167, 168, 170, 180, 198, 208, 209, 223, 239], "ζ = 1/4*": [23, 23, 35, 103, 104, 117, 122, 139, 158, 164, 164, 169, 181, 199, 208, 210, 222, 237], "ζ = 1/2": [43, 45, 67, 102, 103, 116, 119, 138, 156, 161, 161, 170, 182, 199, 207, 212, 219, 232], "ζ = 3/4*": [59, 64, 95, 97, 101, 115, 116, 138, 146, 158, 163, 173, 182, 198, 207, 214, 215, 228], "ζ = 1": [66, 75, 92, 99, 109, 114, 117, 138, 139, 156, 164, 176, 181, 196, 206, 214, 215, 227]}, "(0, 0, ζ)": {"ζ = 0": [0, 0, 0, 103, 105, 118, 123, 139, 157, 167, 168, 170, 180, 198, 208, 209, 223, 239], "ζ = 1/8*": [32, 36, 54, 105, 110, 117, 125, 138, 156, 163, 167, 170, 186, 196, 208, 210, 227, 238], "ζ = 1/4*": [61, 67, 95, 104, 116, 125, 128, 133, 153, 160, 166, 173, 192, 198, 209, 213, 233, 236], "ζ = 3/8*": [83, 89, 102, 103, 122, 127, 133, 144, 149, 163, 166, 176, 195, 203, 211, 216, 233, 237], "ζ = 1/2": [96, 97, 100, 101, 123, 125, 137, 144, 156, 160, 169, 177, 196, 206, 211, 217, 234, 236]}}, "density_of_states": {"bin_width_cm-1": 20, "percent_of_modes": [0, 0, 1, 4, 9, 14, 13, 12, 13, 10, 8, 15, 1]}, "mean_frequency_cm-1": 156, "mean_frequency_by_element_cm-1": {"Fe": 204, "Ir": 133}, "debye_temperature_of_the_mean_frequency_K": 300, "widest_gap_cm-1": 0, "zero_point_energy_meV_per_atom": 29.1, "vibrational_free_energy_meV_per_atom": {"50 K": 29, "100 K": 25, "200 K": 6, "298 K": -24, "600 K": -161, "1000 K": -401}, "vibrational_entropy_J_per_K_mol_atoms": {"50 K": 2.9, "100 K": 11.1, "200 K": 24.9, "298 K": 34.1, "600 K": 51.1, "1000 K": 63.7}, "isochoric_heat_capacity_J_per_K_mol_atoms": {"50 K": 7.1, "100 K": 16.6, "200 K": 22.3, "298 K": 23.7, "600 K": 24.6, "1000 K": 24.8}, "isochoric_specific_heat_at_298_K_J_per_g_K": 0.161, "mean_on_site_force_constant_N_per_m": {"Fe": 140, "Ir": 216}, "rms_displacement_along_one_axis_at_298_K_Å": {"Fe": 0.064, "Ir": 0.056}, "rms_displacement_along_one_axis_at_0_K_Å": {"Fe": 0.04, "Ir": 0.027}, "rms_displacement_by_axis_at_298_K_Å": {"Fe": {"a": 0.062, "b": 0.064, "c": 0.066}, "Ir": {"a": 0.058, "b": 0.055, "c": 0.054}}}, "ground_state": {"method": "r²SCAN", "program": "dft", "energy_above_hull_meV_per_atom": 52, "magnetic_order": "antiferromagnetic"}, "notes_on_the_results": {"notes": ["The zone's boundary is listed only where a wave doubles the cell. The softest mode there has 95% of its kinetic energy on Ir, and moves the atoms mostly along a. Ir moves furthest.", "The spectrum has no gap wider than 6 cm⁻¹.", "The forces are those of its calculated antiferromagnetic order at 0 K.", "The remaining notes are on the crystal's structure and ground state.", "In its magnetic order, a distortion shifts atoms by up to 0.01 Å, which is averaged out in the structure that is given."]}, "run_times": {"this_property": ["r²SCAN single point, 112 runs (spin-polarised): from 68 s (12 atoms, 768 k-points) to 29 min (48 atoms, 192 k-points) on 16 vCPUs, summing to 12 h.", "phonopy, phonon spectrum and thermal properties from given force constants (6 atoms): 2 s on 4 vCPUs (AMD EPYC).", "phonopy, phonon density of states from given force constants (6 atoms): 2 s on 4 vCPUs (AMD EPYC).", "phonopy, phonon dispersion from given force constants (6 atoms): 2 s on 4 vCPUs (AMD EPYC).", "Together these used 196 vCPU-hours."]}}